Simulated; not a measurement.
{"material": "amorphous SiO₂/largely crystalline HfO₂ with an oxide layer of 50% Ce and 50% Sr", "family": "dipole layers between amorphous silica and largely crystalline hafnia", "design": {"dopant": "Sr", "codopant": "Ce", "share": 50}, "added_cations_1e14_per_cm2": {"Ce": 3.63, "Sr": 3.63}, "method": "Learned potentials made this structure. NEP89 quenched the two films, and PET-MAD relaxed them, and then, with every mass set to 25 u, melted the middle of the stack at 5000 K, held it at 3200 K for 4.5 ps, cooled it to 1400 K in 9 ps and then to 100 K, and relaxed it. r²SCAN at 500 eV (PAW, Γ point, dipole correction) then relaxed it for up to 12 steps, towards 0.12 eV/Å. Atoms tagged 0 stayed where the potentials put them, and those tagged 2 moved as one body. The undoped stacks' and crystalline oxides' values were calculated beforehand in the DFT code, with the same PAW files. A threshold shift is the vacuum step of a blank, which is the same stack with a layer of HfO₂, less this stack's.", "check_against_measurements": "This method missed its check: for six elements, differences between mean shifts were 0.32 V off, where 0.25 was allowed and predicting no change gives 0.44. That supports a large change's direction, and not its size. The other quantities are unchecked. No measured shift was compared for Ce. Measured with Sr alone, in other stacks: the most negative of five caps of unknown dose (Kirsch et al., Applied Physics Letters, 2008), whose shifts were 0.25 to 0.6 V in size (Sivasubramani et al., VLSI Symposium 2007).", "limits": "There is no silicon channel, gate metal or fixed charge, and the layer was put at the interface by hand. The potentials have no explicit long-range electrostatics. PET-MAD's energies favour large dipoles more than r²SCAN's do, so it probably exaggerates differences between layers. The slab's free faces can set its gap. The melt's height is fixed by an assumed volume for each oxide, which the added thickness mostly repeats.", "note": "This is one small glass. Its step scatters from glass to glass by 0.6 to 1.2 V, depending on the layer, so only the mean of many is a prediction. A state's shares are as the DFT code divides it among the atoms, and another division would give other shares.", "zero_of_the_shifts": "The blank only adds HfO₂ to HfO₂, which should shift nothing, yet its vacuum step lies 0.26 ± 0.05 V from that of the stack with no layer, for an unknown cause. So the zero of these shifts is unsure by about that much, and those from the blank were mostly more negative than the measured ones.", "threshold_shift_of_all_cells_V": {"mean": -0.709, "standard_error": 0.071, "cells": 123, "mean_from_the_stack_with_no_layer": -0.44}, "r2SCAN": {"vacuum_step_hafnia_less_silica_eV": -0.968, "slab_gap_eV": 1.501, "highest_filled_state_shares": {"O": 0.92, "Si": 0.04, "Hf": 0.0, "Sr": 0.01, "Ce": 0.03}, "lowest_empty_state_shares": {"O": 0.04, "Si": 0.0, "Hf": 0.0, "Sr": 0.0, "Ce": 0.96}, "threshold_shift_V": -0.03, "largest_force_left_eV_per_angstrom": 0.074, "dopants": {"Ce": {"effective_coordination_number": 4.91, "oxygen_bond_angstrom": 2.198, "share_of_its_oxygens_on_Si": 0.42, "share_of_its_oxygens_on_Hf": 0.58}, "Sr": {"effective_coordination_number": 4.91, "oxygen_bond_angstrom": 2.535, "share_of_its_oxygens_on_Si": 0.67, "share_of_its_oxygens_on_Hf": 0.44}}, "Si_O_Si_bridges": 40, "oxygens_on_one_Si": 16, "O_O_bonds": 0}, "structure_from_the_learned_potentials": {"cell_angstrom": [10.5, 10.5, 30.0], "elements": "O O Si Si Si Si O Si O O O Si O O O O O O O O Si Si Si Si O O O O O O O Si O O O O O O Si O Si O O O Si Si Si Si O O Si Si Si O O O Si O O O O O O Si Si Si O O O O O O Hf O O O Hf O Hf O O Hf Hf O Hf O O O O Hf O Hf Hf O O O O O O O O O O O O O O O O Hf O O Hf Hf O Hf O O O O Hf Hf Hf O Hf Hf Hf Hf O O O O O O Hf O O O O Hf Hf O O Hf O Sr O O O O O Sr O Ce O O Sr Sr O Ce O O Ce Ce", "tags": "01000011111001110101001001000010001001101101101111101111101100010011000011211122222122212221112211222121211111121222211212121221121122211211212111111111111111111111", "positions_angstrom": [[1.488, 1.186, 7.295], [3.666, 1.405, 10.315], [5.208, 3.607, 6.639], [2.001, 6.512, 8.86], [0.108, 1.765, 7.989], [2.524, 10.424, 7.069], [0.297, 6.58, 12.065], [1.578, 2.029, 13.755], [4.233, 4.778, 10.238], [3.988, 0.473, 18.899], [4.322, 6.876, 14.963], [10.142, 4.735, 8.289], [2.964, 9.984, 8.588], [9.497, 10.246, 10.971], [4.652, 9.328, 10.388], [9.329, 0.097, 17.077], [0.076, 7.246, 5.495], [1.028, 1.05, 12.538], [6.92, 10.474, 6.508], [8.644, 7.819, 13.053], [5.449, 0.636, 6.841], [6.545, 5.991, 6.781], [9.142, 8.658, 14.351], [3.738, 6.014, 6.504], [5.057, 3.62, 8.255], [9.317, 4.246, 9.596], [7.717, 6.801, 6.025], [5.443, 2.107, 6.162], [2.614, 6.814, 5.671], [1.752, 9.341, 6.137], [2.187, 7.133, 10.34], [5.653, 4.68, 9.319], [9.348, 0.839, 7.48], [1.266, 7.563, 7.864], [7.059, 9.336, 11.191], [9.539, 5.99, 7.469], [3.376, 6.123, 8.089], [8.314, 5.589, 11.989], [9.223, 6.92, 11.855], [9.103, 8.836, 6.61], [5.678, 8.507, 11.377], [0.185, 1.914, 9.6], [10.342, 3.314, 7.509], [8.983, 2.561, 11.698], [6.66, 5.456, 11.77], [9.23, 7.217, 6.425], [6.246, 2.913, 16.677], [3.934, 8.017, 13.887], [6.658, 4.376, 10.532], [9.011, 7.718, 10.447], [9.965, 3.089, 10.604], [4.172, 0.146, 9.466], [1.59, 7.548, 11.804], [5.03, 1.863, 16.284], [9.733, 10.054, 13.662], [1.075, 9.069, 11.891], [0.039, 10.278, 12.251], [7.96, 9.428, 8.705], [0.843, 3.75, 11.232], [5.1, 8.556, 12.889], [6.523, 4.466, 6.213], [3.907, 4.44, 6.076], [3.986, 0.092, 6.322], [8.397, 9.237, 10.29], [1.427, 7.761, 6.247], [8.323, 10.082, 7.278], [5.753, 4.462, 16.667], [2.718, 7.36, 12.959], [5.176, 6.732, 6.314], [1.083, 5.178, 8.9], [6.45, 5.825, 8.431], [5.37, 0.556, 8.461], [7.396, 1.718, 20.336], [7.49, 5.517, 18.798], [7.486, 4.257, 22.682], [1.976, 3.877, 16.727], [5.644, 9.561, 19.141], [0.521, 8.499, 18.731], [7.487, 8.038, 24.061], [0.491, 6.791, 22.48], [3.986, 4.263, 22.692], [5.737, 5.374, 22.966], [3.984, 8.041, 24.067], [2.191, 8.189, 20.638], [5.737, 0.13, 22.974], [0.486, 4.262, 22.692], [9.236, 1.492, 24.454], [5.488, 9.707, 16.937], [2.235, 1.497, 24.461], [3.986, 2.793, 24.085], [5.736, 1.494, 24.452], [0.446, 7.085, 20.34], [7.482, 7.02, 20.29], [2.245, 2.916, 20.592], [2.236, 9.189, 24.498], [2.236, 3.942, 24.505], [7.423, 0.274, 18.87], [9.177, 8.215, 20.439], [9.233, 3.937, 24.503], [0.489, 9.516, 22.682], [3.979, 1.544, 22.498], [5.748, 5.637, 20.803], [2.235, 6.747, 24.445], [5.812, 2.963, 20.621], [7.485, 1.539, 22.496], [0.544, 0.534, 18.978], [4.086, 3.173, 18.81], [2.744, 2.992, 13.12], [0.39, 5.827, 18.708], [5.705, 4.404, 19.108], [7.28, 8.256, 18.577], [3.974, 6.792, 22.481], [9.368, 9.773, 19.049], [0.488, 8.039, 24.066], [5.738, 9.185, 24.493], [2.236, 0.135, 22.979], [7.486, 9.512, 22.675], [5.747, 8.156, 20.632], [9.009, 2.953, 20.223], [3.985, 9.516, 22.682], [2.263, 9.703, 19.217], [0.486, 2.792, 24.086], [3.992, 1.831, 20.392], [9.238, 6.742, 24.433], [0.475, 1.876, 20.435], [9.236, 5.373, 22.965], [2.236, 5.379, 22.97], [3.966, 7.053, 20.384], [5.716, 0.385, 20.821], [5.739, 3.939, 24.504], [0.274, 2.777, 14.418], [2.25, 0.439, 20.875], [5.734, 6.745, 24.432], [0.488, 1.544, 22.499], [7.486, 2.79, 24.082], [4.192, 5.8, 18.744], [9.222, 0.44, 20.795], [9.235, 9.182, 24.491], [9.261, 5.68, 20.772], [9.316, 4.497, 18.881], [9.238, 0.129, 22.975], [3.927, 8.422, 18.85], [7.485, 6.786, 22.478], [3.695, 0.214, 16.137], [6.832, 2.773, 18.238], [4.18, 4.422, 14.641], [7.397, 2.386, 15.632], [6.042, 6.897, 11.198], [0.49, 3.155, 18.804], [10.202, 7.872, 15.21], [7.76, 8.95, 15.196], [8.482, 3.576, 13.692], [6.104, 4.84, 13.131], [7.405, 0.209, 16.412], [2.25, 1.347, 15.104], [9.403, 3.878, 16.955], [6.268, 7.132, 16.501], [1.485, 7.698, 16.512], [2.249, 5.694, 20.758], [2.332, 4.422, 18.834], [3.494, 9.329, 14.738], [2.282, 9.9, 17.165], [0.398, 2.451, 16.61], [2.815, 3.291, 10.855]]}, "structure_after_r2SCAN": {"cell_angstrom": [10.5, 10.5, 30.0], "elements": "O O Si Si Si Si O Si O O O Si O O O O O O O O Si Si Si Si O O O O O O O Si O O O O O O Si O Si O O O Si Si Si Si O O Si Si Si O O O Si O O O O O O Si Si Si O O O O O O Hf O O O Hf O Hf O O Hf Hf O Hf O O O O Hf O Hf Hf O O O O O O O O O O O O O O O O Hf O O Hf Hf O Hf O O O O Hf Hf Hf O Hf Hf Hf Hf O O O O O O Hf O O O O Hf Hf O O Hf O Sr O O O O O Sr O Ce O O Sr Sr O Ce O O Ce Ce", "tags": "01000011111001110101001001000010001001101101101111101111101100010011000011211122222122212221112211222121211111121222211212121221121122211211212111111111111111111111", "positions_angstrom": [[1.488, 1.186, 7.295], [3.655, 1.427, 10.27], [5.208, 3.607, 6.639], [2.001, 6.512, 8.86], [0.108, 1.765, 7.989], [2.524, 10.424, 7.069], [0.386, 6.645, 12.009], [1.708, 2.21, 13.448], [4.228, 4.829, 10.2], [4.068, 0.898, 18.33], [4.264, 7.082, 14.932], [10.142, 4.735, 8.289], [2.964, 9.984, 8.588], [9.562, 10.334, 10.852], [4.689, 9.368, 10.396], [9.436, 0.385, 16.604], [0.076, 7.246, 5.495], [1.144, 1.145, 12.321], [6.92, 10.474, 6.508], [8.741, 7.892, 12.919], [5.449, 0.636, 6.841], [6.545, 5.991, 6.781], [9.294, 8.737, 14.189], [3.738, 6.014, 6.504], [5.057, 3.62, 8.255], [9.29, 4.244, 9.569], [7.717, 6.801, 6.025], [5.443, 2.107, 6.162], [2.614, 6.814, 5.671], [1.752, 9.341, 6.137], [2.259, 7.148, 10.303], [5.653, 4.68, 9.319], [9.348, 0.839, 7.48], [1.266, 7.563, 7.864], [7.142, 9.401, 11.177], [9.539, 5.99, 7.469], [3.376, 6.123, 8.089], [8.396, 5.678, 11.808], [9.324, 6.991, 11.737], [9.103, 8.836, 6.61], [5.764, 8.57, 11.333], [0.222, 1.961, 9.595], [10.342, 3.314, 7.509], [8.968, 2.583, 11.696], [6.728, 5.568, 11.698], [9.23, 7.217, 6.425], [6.382, 3.22, 16.329], [3.983, 8.191, 13.799], [6.641, 4.396, 10.548], [9.13, 7.794, 10.342], [9.94, 3.113, 10.599], [4.172, 0.146, 9.466], [1.659, 7.632, 11.733], [5.158, 2.202, 15.911], [9.862, 10.147, 13.516], [1.147, 9.15, 11.732], [0.138, 10.378, 12.094], [7.96, 9.428, 8.705], [0.79, 3.809, 11.22], [5.245, 8.602, 12.867], [6.523, 4.466, 6.213], [3.907, 4.44, 6.076], [3.986, 0.092, 6.322], [8.46, 9.292, 10.253], [1.427, 7.761, 6.247], [8.323, 10.082, 7.278], [5.904, 4.769, 16.291], [2.8, 7.493, 12.868], [5.176, 6.732, 6.314], [1.083, 5.178, 8.9], [6.45, 5.825, 8.431], [5.37, 0.556, 8.461], [7.48, 2.159, 19.837], [7.583, 5.955, 18.299], [7.573, 4.706, 22.197], [2.131, 4.13, 16.297], [5.752, 9.975, 18.677], [0.601, 8.92, 18.323], [7.574, 8.487, 23.576], [0.578, 7.24, 21.994], [4.074, 4.712, 22.206], [5.824, 5.822, 22.48], [4.072, 8.49, 23.581], [2.284, 8.61, 20.194], [5.824, 0.578, 22.488], [0.574, 4.711, 22.206], [9.323, 1.941, 23.968], [5.609, 10.011, 16.498], [2.322, 1.946, 23.976], [4.073, 3.242, 23.6], [5.824, 1.943, 23.966], [0.544, 7.491, 19.871], [7.6, 7.438, 19.828], [2.341, 3.342, 20.09], [2.324, 9.638, 24.012], [2.323, 4.39, 24.019], [7.512, 0.705, 18.36], [9.278, 8.637, 20.035], [9.32, 4.386, 24.018], [0.576, 9.965, 22.196], [4.066, 1.993, 22.013], [5.848, 6.074, 20.33], [2.322, 7.196, 23.959], [5.89, 3.394, 20.194], [7.572, 1.988, 22.011], [0.594, 0.991, 18.495], [4.206, 3.593, 18.347], [2.85, 3.16, 12.764], [0.501, 6.248, 18.203], [5.803, 4.823, 18.674], [7.469, 8.717, 18.153], [4.061, 7.241, 21.995], [9.413, 10.148, 18.615], [0.575, 8.488, 23.581], [5.826, 9.634, 24.008], [2.324, 0.584, 22.494], [7.574, 9.961, 22.19], [5.848, 8.575, 20.136], [9.096, 3.39, 19.736], [4.072, 9.965, 22.196], [2.315, 10.119, 18.787], [0.573, 3.241, 23.6], [4.087, 2.253, 19.894], [9.325, 7.191, 23.948], [0.54, 2.318, 19.963], [9.324, 5.822, 22.48], [2.323, 5.828, 22.485], [4.058, 7.479, 19.907], [5.788, 0.816, 20.309], [5.827, 4.388, 24.018], [0.412, 2.955, 14.107], [2.349, 0.884, 20.388], [5.822, 7.194, 23.946], [0.575, 1.993, 22.013], [7.573, 3.239, 23.596], [4.3, 6.227, 18.269], [9.291, 0.875, 20.315], [9.322, 9.631, 24.006], [9.361, 6.099, 20.27], [9.425, 4.921, 18.361], [9.325, 0.578, 22.489], [3.996, 8.86, 18.394], [7.572, 7.234, 21.992], [3.82, 0.53, 15.893], [6.96, 3.168, 17.888], [4.154, 4.602, 14.449], [7.547, 2.641, 15.333], [6.111, 6.979, 11.078], [0.578, 3.602, 18.36], [10.362, 7.935, 15.007], [7.905, 9.034, 15.0], [8.687, 3.914, 13.617], [6.229, 5.092, 13.127], [7.527, 0.453, 15.921], [2.439, 1.627, 14.788], [9.525, 4.203, 16.47], [6.408, 7.336, 16.161], [1.77, 8.007, 16.166], [2.34, 6.123, 20.276], [2.433, 4.842, 18.373], [3.524, 9.55, 14.54], [2.26, 10.316, 16.767], [0.545, 2.686, 16.289], [2.724, 3.347, 10.564]]}, "run_times": ["melt and quench of 2 cells with the learned potential PET-MAD, 64 runs (164 atoms): 2,319 to 6,924 s each on 4 vCPUs (AMD EPYC, Intel Xeon).", "r²SCAN relaxation, 128 runs (164 atoms): 512 to 8,379 s each on 16 vCPUs (AMD EPYC, Intel Xeon).", "HSE06 single point, 4 runs (164 atoms): 915 to 1,430 s each on 16 vCPUs (Intel Xeon)."]}